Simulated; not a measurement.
{"formula": "Zr3Ir4", "space_group": "R-3", "property": "orbital make-up of the electronic states", "method": {"name": "r²SCAN, with Löwdin's projections of the states", "program": "our DFT code", "known_error": "In our tests on 61 crystals, our DFT code and VASP agreed within 0.05 eV on a centre and 1 point on a share nine times in ten, but another choice of orbitals often changes a share by 10 to 60% of itself, and typically moves a centre by 0.1 eV, or by 0.3 for an early metal's d and 0.7 for a metal's p."}, "notes": ["Our DFT code projects the states on free atoms' orbitals, made orthogonal by Löwdin's method, and our own script averages over energy, so counts and shares are approximate.", "A shell's centre is the mean energy of the middle 80% of its filled states, over all its element's atoms, and its marks are the means around their 10% and 90% points. Its count includes its share of the bonds, so a formally empty shell has one too.", "Energies are from the Fermi level, and states are counted down to −12 eV, or −17 for Zr 4d. A shell may have gaps between its marks, so its centre is a mean and needn't be a level. Weight in a distant band can pull a mark far out, and the centre too.", "Densities of states are of both spins, and are converged to about 5%, except beside narrow peaks and in dips. Those at the Fermi level are averaged over about 0.1 eV, so beside a steep edge they take in its tail.", "The rest of the states lies in shells that aren't named, such as most elements' outer s, or in no orbital, as between the atoms. Most metals' empty p shells aren't projected on, so their neighbours' counts and shares take in part of that weight.", "These states are calculated without spin–orbit coupling, which would split Ir 5d."], "values": {"filled_shells": {"Zr 4d": {"electrons_per_atom": 3.0, "centre_eV": -3.21, "lower_mark_eV": -5.3, "upper_mark_eV": -0.7}, "Ir 5d": {"electrons_per_atom": 8.0, "centre_eV": -3.02, "lower_mark_eV": -4.8, "upper_mark_eV": -1.1}}, "states_at_the_fermi_level_per_eV_per_atom": 0.65, "mean_states_per_eV_per_atom_in_ranges_from_the_fermi_level": {"−1.5 to 0 eV": 0.68, "−0.3 to 0 eV": 0.64, "0 to 0.3 eV": 0.52, "0 to 1.5 eV": 0.6}, "shares_at_the_fermi_level_percent": {"Ir 5d": 49, "Zr 4d": 34, "the rest": 17}, "states_at_the_fermi_level_per_eV_per_atom_of_its_element": {"Zr 4d": 0.52, "Ir 5d": 0.55}}, "structure": {"cell": {"a": 12.287, "c": 5.573}, "sites": [["Zr", "18f", 0.0386, 0.2176, 0.2296], ["Ir", "3a", 0, 0, 0], ["Ir", "3b", 0, 0, 0.5], ["Ir", "18f", 0.0416, 0.2513, 0.7219]], "relaxed_in": "r²SCAN", "starting_structure": "a calculated one from the Alexandria database"}, "ground_state": {"method": "r²SCAN", "program": "our DFT code", "energy_above_hull_meV_per_atom": 75, "magnetic_order": "none"}, "notes_on_the_results": {"notes": ["Within 1.5 eV of the Fermi level the density of states, per eV and atom and averaged over about 0.1 eV, is highest (1.03) at the lower end of that range. Within 1.5 eV of the Fermi level it is lowest (0.44) at +0.35 eV."]}, "run_times": {"this_property": ["Our DFT code, r²SCAN single point with density of states (14 atoms, 7×7×7 k-mesh, 13×13×13 k-mesh for the density of states): 86 s on 16 vCPUs (Intel Xeon)."]}}